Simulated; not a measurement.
{"formula": "NiGeF6", "space_group": "R-3", "property": "electric field gradients and quadrupole couplings", "method": {"name": "r²SCAN+U (U = 2.4 eV on Ni)", "program": "our DFT code", "known_error": "In our tests on 74 crystals, none a known magnet or with a U, 83 quadrupole couplings lay typically 10% from the measured ones, but small ones can be far off, and in four salts with nearly degenerate d orbitals Fe's Mössbauer splittings were mostly 1.6 to 3 times too large."}, "notes": ["The gradients are for atoms at rest. Vzz is the tensor's principal value of largest size. A coupling is the size of eQVzz/h, for the isotope's tabulated quadrupole moment Q (Stone, IAEA, INDC(NDS)-0833, 2021).", "The gradient at Ni is less sure than the known error says. In our repeats of gradients over 0.3 × 10²¹ V/m² that passed our other checks, our DFT code's and VASP's sizes differed by over a quarter at 17 of 48 sites of Ni and 12 of 44 of Ir, against 4% of all others.", "The gradients are those of the magnetic state, whose order, uneven filling of the orbitals or slight distortion can give a site a gradient or an asymmetry that the structure's symmetry forbids. Where it makes a site's atoms differ, the largest is given. An NQR line leaves out the hyperfine field of that order, which would split it.", "The remaining notes are on the crystal's structure and ground state.", "In our tests on five chlorides and bromides, the gap in r²SCAN with a U was up to 1.5 eV too narrow. We have tested no fluoride, whose gap may be several eV too narrow.", "r²SCAN+U can choose the wrong magnetic order, or give one to a crystal that really has none."], "values": {"sites": {"Ni": {"Vzz_1e21_V_per_m2": -0.21, "asymmetry": 0.0, "isotope": "61Ni", "quadrupole_coupling_size_MHz": 0.839, "highest_NQR_line_MHz": 0.42}, "Ge": {"Vzz_1e21_V_per_m2": -0.42, "asymmetry": 0.0, "Vzz_axis": "along c", "isotope": "73Ge", "quadrupole_coupling_size_MHz": 1.99, "highest_NQR_line_MHz": 0.331}, "F": {"Vzz_1e21_V_per_m2": 16.3, "asymmetry": 0.22}}}, "structure": {"cell": {"a": 4.914, "c": 13.203}, "sites": [["Ni", "3a", 0, 0, 0], ["Ge", "3b", 0, 0, 0.5], ["F", "18f", 0.0212, 0.382, 0.2454]], "relaxed_in": "r²SCAN+U (U = 2.4 eV on Ni)", "starting_structure": "a calculated one, made by putting other elements into a structure from the Materials Project or the Crystallography Open Database and relaxing it with the learned potential PET-OMat"}, "ground_state": {"method": "r²SCAN+U", "program": "our DFT code", "energy_above_hull_meV_per_atom": 0, "magnetic_order": "antiferromagnetic"}, "notes_on_the_results": {"notes": ["By Löwdin's projections, Ge's p orbital along the axis of Vzz holds 0.46 electrons, and the two across it 0.45 each on average. These counts move charge from anions to cations, so they compare only between sites with like neighbours, and to about 0.03 electron. In our tests an imbalance of under 0.2 electron followed the gradient poorly."]}, "run_times": {"this_property": ["Our DFT code, r²SCAN+U single point with electric field gradients (16 atoms, 256 k-points, spin-polarised): 11 s on 16 vCPUs (AMD EPYC).", "Our DFT code, r²SCAN+U single point (16 atoms, 256 k-points, spin-polarised): 14 s on 16 vCPUs (AMD EPYC).", "Together these used 6.7 vCPU-minutes."]}}